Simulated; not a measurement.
{"formula": "HoVO4", "space_group": "I4_1/amd", "property": "relaxed structure and ground state", "method": {"name": "PBE+U (U = 2.4 eV on V)", "program": "our DFT code", "in_general": "The crystal is relaxed with density functional theory in our DFT code, a plane-wave PAW code, using PBE+U, with spin. That is PBE, a GGA functional, with Dudarev's U of 2.4 eV on V, 2.8 eV on Cr, 3.9 eV on Mn, 3.5 eV on Fe, 3.32 eV on Co, 6.2 eV on Ni, 4.38 eV on Mo and 6.2 eV on W. DFT starts from a learned potential's guess (PET-MAD or PET-OMat) where that lies near the starting structure, and from the starting structure too where the guess goes far. A few collinear magnetic orders are tried wherever a moment survives, and the relaxation keeps the starting symmetry unless such an order, or an order of the orbitals, lowers it. All this is at 0 K, for perfectly ordered crystals, without zero-point energy, spin–orbit coupling or long-range dispersion forces. Each U acts on the metal's d orbitals, made orthogonal to its neighbours' orbitals. The values are those that Wang et al. use (2021, Sci. Rep. 11, 15496), but we refitted V's, Cr's and Fe's to measured enthalpies, since theirs act on other orbitals and are too strong on these. With a U the d electrons can settle in several states. So where a magnetic ion's electrons have a choice of orbitals, or a magnet has little or no gap, our DFT code searches for the lowest state within the cell. Where its orbitals have less symmetry than the crystal, the atoms are free to follow.", "caveats": ["Holding 4f in the core leaves false steps in formation energy. Beyond La's own error against measurement, our sesquioxides in plain PBE are bound too weakly by 0.5 eV for each Pr, 0.3 for Nd and 0.2 for Sm or Lu, while Gd to Tm lie within 0.1.", "The steps are smaller in halides and alloys. The energy above competing phases mostly cancels these steps. A frozen 4f shell overstates the lanthanides' contraction. In our r²SCAN tests against measured cells, insulators' volumes were typically 2% too large with Pr or Nd and 1 to 2% too small with Dy to Tm, against 0.5% too large with Y, La or Lu.", "The reference energies of O₂, F₂, Cl₂ and each metal with a U, and most values of U, were fitted to measured formation enthalpies, which may have included this crystal's.", "Our PAW files hold the 4f electrons of Ho in the core, as those of a trivalent ion, so its 4f moments and levels are left out unless a method treats that shell by name."]}, "notes": ["Ho is calculated as trivalent, with its 4f electrons held in the core, so their moment and levels are left out. Its PAW file is pslibrary's, regenerated by Quantum ESPRESSO 7.5's atomic code with an added f projector that was set by agreement with VASP."], "values": {"volume_Å3_per_atom": 13.46, "density_g_per_cm3": 5.75, "formation_energy_eV_per_atom": -3.201, "band_gap_eV": 2.97, "least_direct_gap_eV": 2.97, "magnetic_order_without_4f_moments": "none"}, "structure": {"origin_choice": 2, "cell": {"a": 7.162, "c": 6.299}, "sites": [["Ho", "4a", 0, 0.75, 0.125], ["V", "4b", 0, 0.25, 0.375], ["O", "16h", 0, 0.0656, 0.1999]], "relaxed_in": "PBE+U (U = 2.4 eV on V)", "starting_structure": "a measured one from the Crystallography Open Database", "before_relaxation": {"space_group": "I4_1/amd", "origin_choice": 2, "cell": {"a": 7.121, "c": 6.293}, "sites": [["Ho", "4a", 0, 0.75, 0.125], ["V", "4b", 0, 0.25, 0.375], ["O", "16h", 0, 0.064, 0.203]]}}, "measured": ["Measured at an unlisted temperature: a = 7.121 Å and c = 6.293 Å (Fuess and Kallel, Journal of Solid State Chemistry 5, 11, 1972; COD 1526061). The relaxed volume is 1.2% larger. In the measured cell, the relaxed fractional coordinates put every atom within 0.03 Å of its measured place."], "notes_on_the_results": {"notes": ["Relaxed HoVO₄: space group I4_1/amd, 12 atoms in the primitive cell, 13.46 Å³ per atom, 5.75 g/cm³", "Neighbours: Ho has 8 O (4 at 2.31 and 4 at 2.44 Å) [distorted HoO₈ triangular dodecahedron]. V has 4 O at 1.72 Å [VO₄ tetrahedron, angles 100 to 114°]. O has 1 V at 1.72 Å and 2 Ho at 2.31 and 2.44 Å. The shortest Ho–V distance is 3.15 Å, Ho–Ho 3.91 Å and V–V 3.91 Å.", "Formation energy: −3.201 eV per atom, from hcp Ho (space group P6_3/mmc), V's fitted energy and O₂'s fitted energy.", "Holding 4f in the core leaves false steps in formation energy. Beyond La's own error against measurement, our sesquioxides in plain PBE are bound too weakly by 0.5 eV for each Pr, 0.3 for Nd and 0.2 for Sm or Lu, while Gd to Tm lie within 0.1. The steps are smaller in halides and alloys. The energy above competing phases mostly cancels these steps. A frozen 4f shell overstates the lanthanides' contraction. In our r²SCAN tests against measured cells, insulators' volumes were typically 2% too large with Pr or Nd and 1 to 2% too small with Dy to Tm, against 0.5% too large with Y, La or Lu.", "Magnetism: no moments survive from a start with parallel spins. Ho's 4f moment is left out, since its 4f electrons are held in the core.", "Occupations of the d shells' natural orbitals, out of 1 for each spin, with U = 2.4 eV on V: V, 0.36 × 2, 0.34, 0.30, 0.28 in both spins.", "Band gap (PBE+U): 2.97 eV, direct, at Γ."]}, "run_times": {"this_calculation": ["Our DFT code, PBE+U single point, 2 runs (12 atoms): 7 s (256 k-points) and 8 s (4×4×4 k-mesh, spin-polarised) on 4 vCPUs (AMD EPYC).", "Our DFT code, PBE+U relaxation (12 atoms, 4×4×4 k-mesh, 7 steps): 23 s on 4 vCPUs (Intel Xeon).", "Our DFT code, PBE+U single point with band energies, 3 runs (12 atoms, 256 k-points): from 6 s (bands at 9 k-points) to 13 s (bands at 10 k-points) on 4 vCPUs, summing to 26 s.", "Together these used 4.3 vCPU-minutes."]}}